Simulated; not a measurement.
{"formula": "Rh3Pt3Sn2", "space_group": "Pmmm", "property": "Bader charges", "method": {"name": "r²SCAN, with Bader's analysis of the density", "program": "our DFT code", "known_error": "In our tests on over 100 crystals, our DFT code's and VASP's mean charges of an element differed by 0.01 e in the median, and by about 0.3 e at most, in perchlorates, where our DFT code's match a calculation with all the electrons."}, "notes": ["Sites are numbered by element in the order of the structure's list, and are given only where an element's atoms differ by 0.05 e or more.", "A Bader charge is not an oxidation state: in a salt it's usually smaller, and in an alloy it also counts how the atoms share the space.", "Our own script averages the atoms' charges, and gives any maximum of the density on a bond between two like atoms of a non-metal or metalloid to those atoms.", "Electrons between the atoms, as in an electride, count as an atom's unless the density has a maximum there.", "The values leave out spin–orbit coupling."], "structure": {"cell": {"a": 3.97, "b": 4.019, "c": 7.85}, "sites": [["Rh", "1a", 0, 0, 0], ["Rh", "1c", 0, 0, 0.5], ["Rh", "1f", 0.5, 0.5, 0], ["Pt", "1h", 0.5, 0.5, 0.5], ["Pt", "2r", 0, 0.5, 0.2481], ["Sn", "2s", 0.5, 0, 0.2451]], "relaxed_in": "r²SCAN", "starting_structure": "a calculated one from the Alexandria database"}, "values": {"mean_charges_e": {"Rh": -0.18, "Pt": -0.55, "Sn": 1.09}, "charges_of_unlike_sites_e": {"Rh1": -0.21, "Rh2": -0.12, "Rh3": -0.2, "Pt1": -0.51, "Pt2": -0.56}, "mean_basin_volumes_Å3": {"Rh": 15.2, "Pt": 17.5, "Sn": 13.7}}, "ground_state": {"method": "r²SCAN", "program": "our DFT code", "energy_above_hull_meV_per_atom": 3, "magnetic_order": "none"}, "run_times": {"this_property": ["Our DFT code, r²SCAN single point with Bader charges (8 atoms, 700 k-points): 26 s on 4 vCPUs (AMD EPYC)."]}}